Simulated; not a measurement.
{"formula": "Ti4CN3", "space_group": "Pm-3m", "property": "dilute substitutional solute", "of": {"solute": "Y", "on_the_site_of": "Ti"}, "method": {"name": "r²SCAN supercell, relaxed in a fixed cell and corrected for its strain", "program": "dft", "known_error": "In pure non-magnetic metals, plain r²SCAN missed 22 measured heats of solution by 0.13 eV on average and up to 0.5, 32 changes of volume by 0.6 Å³ and up to 3.8, with transition metals' the worst, and 18 bindings with a vacancy by 0.07 eV and up to 0.2, and all three heats at saturation were 0.3 to 0.7 eV too high; no compound was checked."}, "notes": ["One atom of Y took the place of one of Ti in a supercell of 72 atoms that repeats every 9.5 Å, and the atoms were relaxed in the fixed cell. Each of two unlike sites was calculated.", "No site between the atoms was calculated. Each relaxation kept its starting symmetry, so a lower form with less would have been missed. Zero-point motion and the entropy of vibrations are left out.", "Only the kinds of vacancy beside the solute were calculated, and the host's commonest may be another.", "An element's sites are numbered in the order in which the structure lists them."], "caution": "Some of these results are doubtful; see the notes after them.", "structure": {"cell": {"a": 4.254}, "sites": [["Ti", "1a", 0, 0, 0], ["Ti", "3c", 0, 0.5, 0.5], ["C", "1b", 0.5, 0.5, 0.5], ["N", "3d", 0.5, 0, 0]], "relaxed_in": "r²SCAN", "starting_structure": "an ordered model of a disordered alloy, made by putting other elements into a structure from the Materials Project or the Crystallography Open Database and relaxing it with the learned potential PET-OMat"}, "values": {"replaces": "Ti", "site": ["Ti", "1a", 0, 0, 0], "heat_of_solution_from_its_element_eV": -0.92, "chemical_potential_of_the_replaced_atom_for_that_heat_from_its_element_eV": -2.13, "heat_of_solution_at_saturation_eV": 1.22, "change_of_volume_Å3_per_solute_atom": 9.5, "strongest_binding_with_a_neighbouring_vacancy_that_is_not_rare_at_that_chemical_potential_eV": 0.13, "that_vacancy_is_of": "N"}, "ground_state": {"method": "r²SCAN", "program": "dft", "energy_above_hull_meV_per_atom": 5, "magnetic_order": "none"}, "notes_on_the_results": {"notes": ["Its heat of solution on Ti1 is −0.92 eV, counted from hcp Y (space group P6_3/mmc, ferromagnetic in r²SCAN, unlike the real metal; the moments lower it by about 40 meV per atom), so dissolving it gives off heat. That is for the growth of the host that favours the solute most, with a chemical potential, counted from the element at 0 K, of −2.13 eV for Ti, in equilibrium with elemental C and solid Ti₆CN₅ from Alexandria. It would be 0.02 eV on Ti2. At saturation the heat on Ti1 is 1.22 eV, with chemical potentials, counted from the elements at 0 K, of −0.94 eV for Y and −0.93 eV for Ti, in equilibrium with solid Ti₃CN₂ from Alexandria and solid YN from the Materials Project. That heat depends on how stable solid Ti₃CN₂ really is, for which only a predicted structure was used. The higher that is, the less dissolves there. The other elements' sites weren't calculated, and may be cheaper.", "Relaxing moves the nearest atoms: 6 N by 0.12 Å outwards on average. By the cell's stress and the host's bulk modulus, each atom of Y would swell the crystal by 9.5 Å³, or 99% of a mean atom's volume. For the fixed cell's strain, 0.08 eV has been taken off its energy there. For so large a misfit, larger cells changed the heats by up to 0.2 eV in our tests. No moment was put on the solute.", "Its binding energy with a vacancy of N at 2.13 Å is 0.13 eV, so they attract. There the Y, which is on Ti1, moves 0.08 Å towards the empty site. With other neighbours it is 0.05 eV for Ti2 at 3.01 Å. Each is counted from the solute and the vacancy in cells of their own, with every cell corrected for its strain. A lone vacancy takes 1.33 eV on N and 2.36 eV on Ti2, in the growth for which the heat of solution is given. A kind that takes over 0.3 eV more than the cheapest is rare, and its binding doesn't count."]}, "run_times": {"this_property": ["Choice of a supercell: 2 s on 16 vCPUs (AMD EPYC).", "r²SCAN single point, 15 runs: from 21 s (72 atoms, 3×3×3 k-mesh, spin-polarised) to 6.2 min (71 atoms, 6×6×6 k-mesh) on 16 vCPUs (AMD EPYC), summing to 29 min.", "r²SCAN relaxation in a fixed cell, 12 runs (3×3×3 k-mesh): from 20 s (72 atoms, 4 steps) to 1.7 min (71 atoms, 6 steps) on 16 vCPUs (AMD EPYC), summing to 11 min.", "Together these used 11 vCPU-hours.", "Its runs, timed or not, include those on the perfect crystal, but not any shared ones behind its elements' energies and its competing phases."]}}